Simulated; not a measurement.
{"formula": "MgMo2O2(PO4)2", "space_group": "P1", "property": "electric field gradients and quadrupole couplings", "method": {"name": "r²SCAN+U (U = 2.7 eV on Mo)", "program": "dft", "known_error": "In our tests on 74 crystals, none a known magnet or with a U, 83 quadrupole couplings lay typically 10% from the measured ones, but small ones can be far off, and in four salts with nearly degenerate d orbitals Fe's Mössbauer splittings were mostly 1.6 to 3 times too large."}, "notes": ["The gradients are for atoms at rest. Vzz is the tensor's principal value of largest size. A coupling is the size of eQVzz/h, for the isotope's tabulated quadrupole moment Q (Stone, IAEA, INDC(NDS)-0833, 2021). A site's number counts its element's sites in the structure's order.", "The gradients are those of the magnetic state, whose order, uneven filling of the orbitals or slight distortion can give a site a gradient or an asymmetry that the structure's symmetry forbids. Where it makes a site's atoms differ, the largest is given. An NQR line leaves out the hyperfine field of that order, which would split it.", "The remaining notes are on the crystal's structure and ground state.", "The gap in r²SCAN+U may be too narrow, but a U on Mo or W can also open a gap in a crystal that is really a metal.", "r²SCAN+U can choose the wrong magnetic order, or give one to a crystal that really has none."], "caution": "Some of these results are doubtful; see the notes after them.", "values": {"sites": {"Mg": {"Vzz_1e21_V_per_m2": -2.4, "asymmetry": 0.99, "isotope": "25Mg", "quadrupole_coupling_size_MHz": 11.5, "highest_NQR_line_MHz": 3.06}, "Mo1": {"Vzz_1e21_V_per_m2": -7.96, "asymmetry": 0.22, "isotope": "95Mo", "quadrupole_coupling_size_MHz": 4.24, "highest_NQR_line_MHz": 1.26}, "Mo2": {"Vzz_1e21_V_per_m2": -18.0, "asymmetry": 0.26, "isotope": "95Mo", "quadrupole_coupling_size_MHz": 9.58, "highest_NQR_line_MHz": 2.84}, "P1": {"Vzz_1e21_V_per_m2": 1.82, "asymmetry": 0.62}, "P2": {"Vzz_1e21_V_per_m2": 1.54, "asymmetry": 0.66}, "O1": {"Vzz_1e21_V_per_m2": 10.2, "asymmetry": 0.28, "isotope": "17O", "quadrupole_coupling_size_MHz": 6.31, "highest_NQR_line_MHz": 1.87}, "O2": {"Vzz_1e21_V_per_m2": 9.83, "asymmetry": 0.25, "isotope": "17O", "quadrupole_coupling_size_MHz": 6.09, "highest_NQR_line_MHz": 1.8}, "O3": {"Vzz_1e21_V_per_m2": 10.8, "asymmetry": 0.07, "isotope": "17O", "quadrupole_coupling_size_MHz": 6.66, "highest_NQR_line_MHz": 1.99}, "O4": {"Vzz_1e21_V_per_m2": 9.48, "asymmetry": 0.57, "isotope": "17O", "quadrupole_coupling_size_MHz": 5.87, "highest_NQR_line_MHz": 1.67}, "O5": {"Vzz_1e21_V_per_m2": 10.4, "asymmetry": 0.2, "isotope": "17O", "quadrupole_coupling_size_MHz": 6.43, "highest_NQR_line_MHz": 1.92}, "O6": {"Vzz_1e21_V_per_m2": 9.31, "asymmetry": 0.56, "isotope": "17O", "quadrupole_coupling_size_MHz": 5.77, "highest_NQR_line_MHz": 1.64}, "O7": {"Vzz_1e21_V_per_m2": 2.81, "asymmetry": 0.8, "isotope": "17O", "quadrupole_coupling_size_MHz": 1.74, "highest_NQR_line_MHz": 0.474}, "O8": {"Vzz_1e21_V_per_m2": 3.4, "asymmetry": 0.34, "isotope": "17O", "quadrupole_coupling_size_MHz": 2.11, "highest_NQR_line_MHz": 0.618}, "O9": {"Vzz_1e21_V_per_m2": 9.62, "asymmetry": 0.48, "isotope": "17O", "quadrupole_coupling_size_MHz": 5.96, "highest_NQR_line_MHz": 1.72}, "O10": {"Vzz_1e21_V_per_m2": 9.91, "asymmetry": 0.59, "isotope": "17O", "quadrupole_coupling_size_MHz": 6.14, "highest_NQR_line_MHz": 1.74}}}, "structure": {"cell": {"a": 5.309, "b": 5.491, "c": 7.296, "alpha": 108.14, "beta": 107.54, "gamma": 96.33}, "sites": [["Mg", "1a", 0, 0, 0], ["Mo", "1a", 0.7391, 0.3769, 0.7316], ["Mo", "1a", 0.7425, 0.4091, 0.2429], ["P", "1a", 0.072, 0.0204, 0.4823], ["P", "1a", 0.419, 0.7615, 0.9899], ["O", "1a", 0.0515, 0.725, 0.3742], ["O", "1a", 0.118, 0.6612, 0.8507], ["O", "1a", 0.3581, 0.1517, 0.6306], ["O", "1a", 0.4219, 0.0565, 0.0945], ["O", "1a", 0.4834, 0.6181, 0.1412], ["O", "1a", 0.6244, 0.7365, 0.8784], ["O", "1a", 0.6802, 0.4415, 0.4735], ["O", "1a", 0.8385, 0.3016, 1.0019], ["O", "1a", 0.8817, 0.0517, 0.6061], ["O", "1a", 0.9902, 0.1339, 0.3049]], "relaxed_in": "r²SCAN+U (U = 2.7 eV on Mo)", "starting_structure": "a calculated one from the Materials Project"}, "ground_state": {"method": "r²SCAN+U", "program": "dft", "energy_above_hull_meV_per_atom": 38, "magnetic_order": "antiferromagnetic"}, "notes_on_the_results": {"notes": ["Where the asymmetry is near 1, Vzz's sign and axis say little.", "The remaining notes are on the crystal's structure and ground state.", "Started from a learned potential's guess instead, DFT relaxes the crystal into another form, with space group P1 and 12.37 Å³ per atom, which is 6 meV per atom lower, and which the energy above the hull doesn't count.", "The electrons with a U may settle in several states, and this is the lowest that a search found in this cell."]}, "run_times": {"this_property": ["r²SCAN+U single point with electric field gradients (30 atoms, 120 k-points, spin-polarised): 62 s on 16 vCPUs (AMD EPYC)."]}}